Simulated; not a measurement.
{"formula": "MnPd6Pt2", "space_group": "C2/m", "property": "plasma frequency and Fermi velocity", "method": {"name": "r²SCAN", "program": "The DFT code and BoltzTraP2 26.3.1", "known_error": "In our tests on 28 metals, its plasma frequencies missed the measured ones by 13% in the median and were mostly too high, most of all in the magnets Fe and FeSn, at 1.7 and 2.6 times the measured."}, "notes": ["BoltzTraP2 interpolated the bands from 12369 irreducible k-points. The sums over the Fermi surface are at 300 K, without spin–orbit coupling. The plasma frequency is Drude's, unscreened. All electrons are taken to have one mean free path λ, which isn't calculated. Correlations that make electrons heavier are left out.", "These are the figures of the magnetic order that is given, and can change much with that order.", "The remaining notes are on the crystal's structure and ground state.", "r²SCAN can give a metal moments that are too large, or that the real one lacks, and can choose the wrong order."], "structure": {"cell": {"a": 8.729, "b": 3.924, "c": 8.25, "beta": 107.96}, "sites": [["Mn", "2a", 0, 0, 0], ["Pd", "4i", 0.002, 0, 0.6712], ["Pd", "4i", 0.3317, 0, 0.1103], ["Pd", "4i", 0.3334, 0, 0.4448], ["Pt", "4i", 0.3374, 0, 0.781]], "relaxed_in": "r²SCAN", "starting_structure": "a calculated one from the Alexandria database"}, "values": {"plasma_frequency_eV": 3.79, "rms_fermi_velocity_1e5_m_per_s": 2.45, "resistivity_times_mean_free_path_1e-16_ohm_m2": 10.3, "lowest_plasma_frequency_eV": 3.46, "highest_plasma_frequency_eV": 4.25, "resistivity_times_mean_free_path_along_best_axis_1e-16_ohm_m2": 8.31, "resistivity_times_mean_free_path_along_worst_axis_1e-16_ohm_m2": 12.3}, "ground_state": {"method": "r²SCAN", "program": "dft", "energy_above_hull_meV_per_atom": 24, "magnetic_order": "antiferromagnetic"}, "notes_on_the_results": {"notes": ["The plasma frequency is 4.25 eV at 4° from c, 3.62 along b and 3.46 at 4° from the normal to the bc plane, with a root mean square of 3.79. On their own k-mesh, these sums have 1.36 states per eV and atom at the Fermi level.", "The resistivity times λ is 8.31 × 10⁻¹⁶ Ω m² at 3° from c, 11.1 along b and 12.3 at 3° from the normal to the bc plane, with a harmonic mean of 10.3."]}, "run_times": {"this_property": ["r²SCAN single point with band energies, 83 runs (18 atoms, 384 k-points, spin-polarised): from 62 s (bands at 88 k-points) to 2.2 min (bands at 269 k-points) on 16 vCPUs, summing to 2.2 h.", "BoltzTraP2, band interpolation and Boltzmann transport, 4 runs (18 atoms): from 9 s (30 bands, 88 irreducible k-points) to 27 s (32 bands, 1,570 irreducible k-points) on 4 vCPUs (AMD EPYC), summing to 60 s.", "BoltzTraP2, band interpolation and Boltzmann transport, 2 runs (18 atoms, 32 bands): 65 s (4,288 irreducible k-points) and 8.0 min (12,369 irreducible k-points) on 32 vCPUs (Intel Xeon).", "Together these used 41 vCPU-hours."]}}